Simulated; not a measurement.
{"formula": "Rb6NbP4", "space_group": "P6_3mc", "property": "electric field gradients and quadrupole couplings", "method": {"name": "r²SCAN+rVV10", "program": "dft", "known_error": "In our tests on 74 crystals, none a known magnet or with a U, 83 quadrupole couplings lay typically 10% from the measured ones, but small ones can be far off, and in four salts with nearly degenerate d orbitals Fe's Mössbauer splittings were mostly 1.6 to 3 times too large."}, "notes": ["The gradients are for atoms at rest. Vzz is the tensor's principal value of largest size. A coupling is the size of eQVzz/h, for the isotope's tabulated quadrupole moment Q (Stone, IAEA, INDC(NDS)-0833, 2021). A site's number counts its element's sites in the structure's order.", "The gradients are those of the magnetic state, whose order, uneven filling of the orbitals or slight distortion can give a site a gradient or an asymmetry that the structure's symmetry forbids. Where it makes a site's atoms differ, the largest is given. An NQR line leaves out the hyperfine field of that order, which would split it.", "The remaining notes are on the crystal's structure and ground state.", "r²SCAN+rVV10 can give a metal moments that are too large, or that the real one lacks, and can choose the wrong order."], "values": {"sites": {"Rb1": {"Vzz_1e21_V_per_m2": 4.48, "asymmetry": 0.21, "isotope": "87Rb", "quadrupole_coupling_size_MHz": 14.5, "highest_NQR_line_MHz": 7.29}, "Rb2": {"Vzz_1e21_V_per_m2": -7.01, "asymmetry": 0.25, "isotope": "87Rb", "quadrupole_coupling_size_MHz": 22.6, "highest_NQR_line_MHz": 11.4}, "Nb": {"Vzz_1e21_V_per_m2": 0.7, "asymmetry": 0.0, "Vzz_axis": "along c (towards a neighbouring P)", "isotope": "93Nb", "quadrupole_coupling_size_MHz": 5.42, "highest_NQR_line_MHz": 0.904}, "P1": {"Vzz_1e21_V_per_m2": -4.83, "asymmetry": 0.0}, "P2": {"Vzz_1e21_V_per_m2": -4.02, "asymmetry": 0.24}}}, "structure": {"cell": {"a": 10.453, "c": 8.319}, "sites": [["Rb", "6c", 0.1447, 0.8553, 0], ["Rb", "6c", 0.4668, 0.5332, 0.3117], ["Nb", "2b", "1/3", "2/3", 0.7058], ["P", "2b", "1/3", "2/3", 0.9926], ["P", "6c", 0.2067, 0.7933, 0.6158]], "relaxed_in": "r²SCAN+rVV10", "starting_structure": "a calculated one from the Alexandria database"}, "ground_state": {"method": "r²SCAN+rVV10", "program": "dft", "energy_above_hull_meV_per_atom": 34, "magnetic_order": "ferromagnetic", "kind_of_order_is_decided_in_this_method": false}, "notes_on_the_results": {"notes": ["By Löwdin's projections, Nb's d orbitals hold 4.10 electrons, and dxy + dx²−y² − (dxz + dyz)/2 − dz² is 0.00, with z along the axis of Vzz. These counts move charge from anions to cations, so they compare only between sites with like neighbours, and to about 0.03 electron. A positive imbalance makes Vzz more positive, but uneven p orbitals, which aren't counted, often outweigh it.", "At Rb1, Rb2, P1 and P2, a coarser mesh of k-points may change the gradient by up to a quarter, or by 0.04 × 10²¹ V/m² where it is small.", "The remaining notes are on the crystal's structure and ground state.", "The ground state's Fermi level lies about 0.2 eV below a gap of about 0.9 eV, with 2 holes between them for every 22 atoms."]}, "run_times": {"this_property": ["r²SCAN+rVV10 single point with electric field gradients, 2 runs (22 atoms, spin-polarised): 2.3 min (288 k-points) and 2.8 min (150 k-points) on 16 vCPUs (Intel Xeon).", "r²SCAN+rVV10 single point (22 atoms, 150 k-points, spin-polarised): 3.0 min on 16 vCPUs (Intel Xeon).", "Together these used 2.2 vCPU-hours."]}}